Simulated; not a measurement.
{"formula": "ZrPd5Sn", "space_group": "P4/mmm", "property": "optical response and colour of a metal", "method": {"name": "r²SCAN", "program": "dft", "known_error": "In our tests on 21 metals, its reflectance near 633 nm missed the measured one by 4 percentage points in the median, but by 19 to 28 in copper, TiN and AuAl₂, and in an earlier test by 38 in VN."}, "notes": ["The spectrum is that of independent particles, without local fields or spin–orbit coupling. The free electrons' damping isn't calculated, but taken as 0.1 eV. The transitions between bands are smeared by 0.1 eV, and their lifetimes, which would smooth peaks and dips, are left out.", "A reflectance is a flat surface's at normal incidence, and the colour is that of its mirror reflection in daylight. They and ε are means over polarisations. The film is free-standing and has that mean ε, and the sunlight is AM1.5G. The sphere is far smaller than the wavelength, and a value for a range is a mean over photon energy.", "The lowest plasmon is taken as the first energy at which ε₁ rises through zero with an ε₂ under 2, or under 5 if that zero is sharp. The strongest peak of energy loss can lie far higher. Over 8 eV ε₁ often grazes zero, so the plasmon can be many eV wide, and another zero could have counted. Its energy hasn't been tested against measurement."], "values": {"unscreened_plasma_energy_of_free_electrons_eV": 2.83, "least_unscreened_plasma_energy_over_polarisations_eV": 2.67, "polarisation_of_plasmon_and_onset": "none, as they are those of the mean ε", "lowest_plasmon_eV": 9.61, "interband_onset_eV": null, "reflectance_percent": {"450 nm": 59, "550 nm": 65, "633 nm": 64, "650 nm": 63}, "permittivity_at_633_nm": {"ε1": 3.2, "ε2": 41}, "interband_ε2": {"0.5 eV": 5.5, "0.75 eV": 22, "1 eV": 27, "1.25 eV": 29, "1.5 eV": 34, "2 eV": 39, "3 eV": 15, "5 eV": 8.5}, "colour_CIELAB": {"L*": 84, "a*": -3, "b*": 4, "C*": 5}, "sunlight_absorbed_by_an_opaque_piece_percent": 41, "daylight_through_a_10_nm_film_percent": 12, "width_of_hyperbolic_range_eV": 0.0, "absorption_of_a_small_sphere_in_water_um2_per_um3": {"400 to 700 nm": 11, "700 to 1350 nm": 2.5}, "mean_interband_ε2_from_800_to_2500_nm": 25}, "structure": {"cell": {"a": 4.049, "c": 7.403}, "sites": [["Zr", "1a", 0, 0, 0], ["Pd", "1c", 0.5, 0.5, 0], ["Pd", "4i", 0, 0.5, 0.2623], ["Sn", "1d", 0.5, 0.5, 0.5]], "relaxed_in": "r²SCAN", "starting_structure": "a calculated one from the Alexandria database"}, "ground_state": {"method": "r²SCAN", "program": "dft", "energy_above_hull_meV_per_atom": 30, "magnetic_order": "none"}, "notes_on_the_results": {"notes": ["The free electrons' plasma energy is 2.83 eV (2.9 across c and 2.7 along c). The mean ε₁ first rises through zero at 0.42 eV, but with an ε₂ of 14 that is too damped to count as a plasmon. The lowest zero that is sharp, or has little loss, is the plasmon at 9.61 eV.", "Up to 8 eV, the mean ε₂ of the transitions between bands has a local peak of 44 at 1.8 eV. It is already over 1 at 0.3 eV, the lowest energy that is looked at, so no onset is given. A clear window, in which it stays under 1 just above the plasmon, is looked for only where the plasmon lies under 5 eV.", "At 633 nm, by axis, ε is −1.4 + 44i across c and 12 + 35i along c. Depending on the polarisation, it reflects 66% across c and 58% along c, a contrast of 8 points.", "The absorption of a small sphere of it in water has no strong, clear peak between 0.5 and 5 eV, but rises to 63 μm² per μm³ by 5 eV. The sphere's plasmon needs ε₁ near −3.5 and a small ε₂.", "From 1.95 eV to 2.40 eV, ε₁ is negative for one polarisation and positive for another, and that is the widest of several such stretches. But to count as hyperbolic it has to be larger in size than ε₂ in both, and no such range is 0.05 eV wide. Within that stretch it comes nearest at 2.25 eV, where ε is −11 + 27i across c and 18 + 42i along c."]}, "run_times": {"this_property": ["r²SCAN single point with independent-particle optics (7 atoms, 486 k-points, 126 bands, k·p interpolation between the k-points): 95 s on 4 vCPUs (AMD EPYC)."]}}